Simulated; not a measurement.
{"formula": "SbAs3Se6", "space_group": "P2_1/m", "property": "point defect", "of": {"defect": "Se on Sb's site"}, "method": {"name": "HSE06 supercell at one k-point, with the atoms held where r²SCAN+rVV10 left them after a search in PBEsol, and corrected for its size", "program": "VASP 6.6.1, with our DFT code for the band gap and the permittivities, and pydefect 0.10.1 for the correction", "known_error": "This sort of defect wasn't checked systematically, but donors' levels deeper than 0.1 eV were 0.3 eV from measured ones on average, and anion vacancies' 0.5 eV."}, "notes": ["Charges from +1 to −1 were calculated, in a supercell of 60 atoms whose images lie 11.4 Å apart. There, at one mean-value k-point, away from Γ, VASP relaxed nine defect structures with PBEsol, and then, with r²SCAN+rVV10, the best at each charge that the defect held. A relaxation stops, often at its first step in the second functional, once it is predicted to gain under 4 meV more in the first or 8 meV in the second, and that gain is counted. One that runs out of steps may have up to 50 meV left. The size correction (after Kumagai and Oba) uses a static permittivity of 16 to 118 by axis.", "Only the nearest neighbours are listed, so longer bonds may be left out.", "The remaining notes are on the crystal's structure and ground state.", "Without spin–orbit coupling, a narrow gap in r²SCAN+rVV10 of a compound of Sb, Te, Hg or Tl can be too wide as well as too narrow."], "structure": {"cell": {"a": 11.642, "b": 3.809, "c": 12.126, "beta": 107.32}, "sites": [["Sb", "2e", 0.1679, 0.25, 0.4781], ["As", "2e", 0.3645, 0.25, 0.947], ["As", "2e", 0.5882, 0.25, 0.6299], ["As", "2e", 0.9143, 0.25, 0.1488], ["Se", "2e", 0.14, 0.25, 0.9928], ["Se", "2e", 0.2532, 0.25, 0.2959], ["Se", "2e", 0.5602, 0.25, 0.8944], ["Se", "2e", 0.6041, 0.25, 0.437], ["Se", "2e", 0.7385, 0.25, 0.2149], ["Se", "2e", 0.984, 0.25, 0.6312]], "relaxed_in": "r²SCAN+rVV10", "starting_structure": "a calculated one from the Alexandria database"}, "values": {"host_band_gap_eV": 0.94, "stable_charges": [1, -1], "transition_levels": [{"charges": "+1/-1", "above_valence_band_eV": 0.2, "below_conduction_band_eV": 0.74}]}, "ground_state": {"method": "r²SCAN+rVV10", "program": "our DFT code", "energy_above_hull_meV_per_atom": 27, "magnetic_order": "none"}, "notes_on_the_results": {"notes": ["VASP then ran HSE06 on three of the defect's structures and on the perfect cell, with the atoms held. Those are the states that were stable in r²SCAN or might become so, and the hybrid hasn't tested any other charge. The valence-band top is the perfect cell's highest level, moved by r²SCAN's step from its k-point to the true top, and the gap of 0.9 eV is HSE06's by our DFT code. These values leave out spin–orbit coupling, which narrows the ground state's gap by 0.02 eV.", "As the Fermi level rises through the gap, the defect's charge goes from +1 to −1. (+1/−1) lies 0.20 eV above the valence-band top and 0.74 eV below the conduction-band bottom. It takes more than one electron at once (negative U), and there the charge 0 lies 0.20 eV higher by a hydrogen-like estimate.", "Counting from the valence-band top, the study from r²SCAN+rVV10's energies, in the same gap, has (+1/−1) at 0.19 eV.", "At a charge of +1, it has 5 Se at 2.37 to 3.27 Å, where Sb had 6 Se at 2.67 to 3.22 Å (of which 1 Se is now 3.49 Å away), and lies 0.5 Å off the site. At a charge of −1, it has 5 Se at 2.37 to 3.33 Å, where Sb had 6 Se at 2.67 to 3.22 Å (of which 1 Se is now 3.34 Å away), and lies 0.4 Å off the site."]}, "run_times": {"this_property": ["Our DFT code, r²SCAN single point (20 atoms, 18 k-points): 13 s on 4 vCPUs (AMD EPYC).", "Our DFT code, r²SCAN single point (20 atoms, 72 k-points): 13 s on 16 vCPUs (AMD EPYC).", "Our DFT code, r²SCAN single point with band energies, 3 runs (20 atoms, 48 k-points): from 11 s (bands at 24 k-points) to 31 s (bands at 92 k-points) on 16 vCPUs (AMD EPYC), summing to 55 s.", "Our DFT code, r²SCAN single point with band energies (20 atoms, 42 k-points, bands at 4 k-points): 30 s on 4 vCPUs (AMD EPYC).", "Our DFT code, HSE06 single point with band energies (20 atoms, 36 k-points, bands at 5 k-points): 81 min on 32 vCPUs (AMD EPYC).", "Our DFT code, r²SCAN DFPT Γ-point phonons, permittivity and Born charges with their ground state (20 atoms, 72 k-points, further k-points of its own for the field's response): 9.3 min on 16 vCPUs (AMD EPYC).", "Our DFT code, r²SCAN DFPT Γ-point phonons with their ground state (20 atoms, 320 k-points): 11 min on 16 vCPUs (AMD EPYC).", "pydefect, finite-size charge corrections, 10 runs: 2 to 3 s each on 4 vCPUs, summing to 23 s.", "Its runs, timed or not, include those on the perfect crystal, and the semilocal search for the defect's structures."]}}